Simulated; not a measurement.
{"formula": "CsPO2S", "space_group": "P-1", "property": "orbital make-up of the electronic states", "method": {"name": "r²SCAN+rVV10, with Löwdin's projections of the states", "program": "our DFT code", "known_error": "In our tests on 61 crystals, our DFT code and VASP agreed within 0.05 eV on a centre and 1 point on a share nine times in ten, but another choice of orbitals often changes a share by 10 to 60% of itself, and typically moves a centre by 0.1 eV, or by 0.3 for an early metal's d and 0.7 for a metal's p."}, "notes": ["Our DFT code projects the states on free atoms' orbitals, made orthogonal by Löwdin's method, and our own script averages over energy, so counts and shares are approximate.", "A shell's centre is the mean energy of the middle 80% of its filled states, over all its element's atoms, and its marks are the means around their 10% and 90% points. Its count includes its share of the bonds, so a formally empty shell has one too.", "Energies are from the valence-band top, and states are counted down to −12 eV, or −17 for Cs 5p. A shell may have gaps between its marks, so its centre is a mean and needn't be a level. Weight in a distant band can pull a mark far out, and the centre too.", "The shares of the highest filled and the lowest empty state are means over any states that are degenerate with them. Those within 0.3 eV can differ, since a flatter band nearby can outweigh that state.", "The empty d shell of Cs isn't projected on, so the other atoms' shares take in part of that weight.", "These states are calculated without spin–orbit coupling, which would split Cs 5p.", "The remaining notes are on the crystal's structure and ground state.", "The gap in r²SCAN+rVV10 is typically 20 to 30% too narrow, by our tests."], "caution": "Some of these results are doubtful; see the notes after them.", "values": {"filled_shells": {"Cs 5p": {"electrons_per_atom": 6.0, "centre_eV": -6.69, "lower_mark_eV": -7.0, "upper_mark_eV": -5.7}, "P 3p": {"electrons_per_atom": 1.3, "centre_eV": -5.95, "lower_mark_eV": -10.3, "upper_mark_eV": -1.8}, "O 2p": {"electrons_per_atom": 4.9, "centre_eV": -3.89, "lower_mark_eV": -8.2, "upper_mark_eV": -1.5}, "S 3p": {"electrons_per_atom": 4.7, "centre_eV": -1.06, "lower_mark_eV": -4.4, "upper_mark_eV": -0.1}}, "shares_within_0.3_eV_of_the_valence_band_top_percent": {"S 3p": 79, "O 2p": 14, "P 3p": 2, "the rest": 4}, "shares_within_0.3_eV_of_the_conduction_band_bottom_percent": {"S 3p": 13, "P 3p": 5, "O 2p": 3, "the rest": 80}, "shares_of_the_highest_filled_state_percent": {"S 3p": 82, "O 2p": 14, "P 3p": 1, "the rest": 3}, "shares_of_the_lowest_empty_state_percent": {"S 3p": 9, "P 3p": 3, "O 2p": 2, "the rest": 87}}, "structure": {"cell": {"a": 7.616, "b": 7.843, "c": 8.548, "alpha": 83.96, "beta": 65.77, "gamma": 76.32}, "sites": [["Cs", "2i", 0.1475, 0.168, 0.129], ["Cs", "2i", 0.3387, 0.6368, 0.3411], ["P", "2i", 0.2129, 0.197, 0.5832], ["P", "2i", 0.4232, 0.9065, 0.7322], ["O", "2i", 0.0845, 0.1873, 0.4945], ["O", "2i", 0.2425, 0.0073, 0.6792], ["O", "2i", 0.4369, 0.2001, 0.4456], ["O", "2i", 0.4799, 0.965, 0.2368], ["S", "2i", 0.1388, 0.3915, 0.7403], ["S", "2i", 0.3218, 0.7359, 0.9126]], "relaxed_in": "r²SCAN+rVV10", "starting_structure": "a calculated one from the Materials Project"}, "ground_state": {"method": "r²SCAN+rVV10", "program": "our DFT code", "energy_above_hull_meV_per_atom": 15, "magnetic_order": "none"}, "notes_on_the_results": {"notes": ["What a shell has below the lowest energy that is counted, as in the 2s bands of N, O and F, is left out, so its count can be short. That limit may run through a band here, so the marks and centres of P 3p may depend on it.", "The highest energy at which Cs 5p holds most of the states is −6.49 eV, with no empty range between that and the next filled states.", "The rest of the states lies in shells that aren't named, such as most elements' outer s, or in no orbital, as between the atoms. At the conduction-band bottom it is so large that the named shells are a poor description. Most metals' empty p shells aren't projected on, so their neighbours' counts and shares take in part of that weight."]}, "run_times": {"this_property": ["Our DFT code, r²SCAN+rVV10 single point with density of states (20 atoms, 4×4×4 k-mesh, 448-point k-mesh for the density of states): 84 s on 16 vCPUs (AMD EPYC)."]}}